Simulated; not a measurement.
{"formula": "Na2CeMnSe4", "space_group": "P2/m", "property": "electric field gradients and quadrupole couplings", "method": {"name": "r²SCAN", "program": "dft", "known_error": "In our tests on 74 crystals, none a known magnet or with a U, 83 quadrupole couplings lay typically 10% from the measured ones, but small ones can be far off, and in four salts with nearly degenerate d orbitals Fe's Mössbauer splittings were mostly 1.6 to 3 times too large."}, "notes": ["The gradients are for atoms at rest. Vzz is the tensor's principal value of largest size. A coupling is the size of eQVzz/h, for the isotope's tabulated quadrupole moment Q (Stone, IAEA, INDC(NDS)-0833, 2021). A site's number counts its element's sites in the structure's order.", "Spin–orbit coupling is left out, which can move the gradients at and beside Ce. In our tests it moved some heavy elements' by next to nothing, and Bi's in Bi₂Se₃ by over half.", "The gradients are those of the magnetic state, whose order, uneven filling of the orbitals or slight distortion can give a site a gradient or an asymmetry that the structure's symmetry forbids. Where it makes a site's atoms differ, the largest is given. An NQR line leaves out the hyperfine field of that order, which would split it.", "The remaining notes are on the crystal's structure and ground state.", "r²SCAN leaves the 4f electron of trivalent Ce at the Fermi level, which can make an insulator a metal. A partly filled 4f shell has several states in r²SCAN, and a calculation can end in one that is up to 0.1 eV per atom above the lowest.", "r²SCAN can choose the wrong magnetic order, or give one to a crystal that really has none."], "caution": "The crystal's structure or ground state is in some doubt; see the notes after the results.", "structure": {"cell": {"a": 6.906, "b": 4.125, "c": 7.296, "beta": 108.8}, "sites": [["Na", "1a", 0, 0, 0], ["Na", "1e", 0.5, 0.5, 0], ["Ce", "1f", 0, 0.5, 0.5], ["Mn", "1g", 0.5, 0, 0.5], ["Se", "2m", 0.2517, 0, 0.7309], ["Se", "2n", 0.2687, 0.5, 0.2803]], "relaxed_in": "r²SCAN", "starting_structure": "a calculated one from the Alexandria database"}, "values": {"sites": {"Na1": {"Vzz_1e21_V_per_m2": -0.21, "asymmetry": 0.3, "Vzz_axis": "at 44° to its shortest bond (to Se)", "isotope": "23Na", "quadrupole_coupling_size_MHz": 0.539, "highest_NQR_line_MHz": 0.273}, "Na2": {"Vzz_1e21_V_per_m2": -0.3, "asymmetry": 0.09, "Vzz_axis": "along c", "isotope": "23Na", "quadrupole_coupling_size_MHz": 0.752, "highest_NQR_line_MHz": 0.377}, "Ce": {"Vzz_1e21_V_per_m2": null}, "Mn": {"Vzz_1e21_V_per_m2": -0.77, "asymmetry": 0.69, "isotope": "55Mn", "quadrupole_coupling_size_MHz": 6.17, "highest_NQR_line_MHz": 1.72}, "Se1": {"Vzz_1e21_V_per_m2": 4.41, "asymmetry": 0.22}, "Se2": {"Vzz_1e21_V_per_m2": -6.13, "asymmetry": 0.51}}}, "ground_state": {"method": "r²SCAN", "program": "dft", "energy_above_hull_meV_per_atom": 26, "magnetic_order": "antiferromagnetic"}, "notes_on_the_results": {"notes": ["In 10²¹ V/m², Vzz comes out as −6.01 (asymmetry 0.70) at Ce. That isn't given as a value, since the f shell may be partly filled, and this calculation can't be relied on for which of its orbitals are filled.", "The remaining notes are on the crystal's structure and ground state.", "Without a U, the gap in r²SCAN of a compound with moments on an open d shell can be several times too narrow.", "Its Ce comes out tetravalent, with no moment, which is doubtful in a compound without N, O, F or Cl: in our tests Ce was trivalent in all 30 such compounds that had a gap and a measured structure, though most of their formulas ask for that. So the real crystal, if it exists, may have moments on Ce, and then a narrower gap or none, whatever the method's usual error."]}, "run_times": {"this_property": ["r²SCAN single point with electric field gradients (16 atoms, 120 k-points, spin-polarised): 47 s on 16 vCPUs (Intel Xeon)."]}}